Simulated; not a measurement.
{"formula": "In3ZrF7", "space_group": "P1", "property": "spin–orbit splittings at the band edges", "method": {"name": "r²SCAN with spin–orbit coupling", "program": "dft", "known_error": "In our tests on 11 semiconductors with no atom heavier than tellurium, r²SCAN's split-off energies were typically 5% under the measured ones (in Carrier and Wei, arXiv:cond-mat/0403409), while its gaps are usually too narrow, and its spin splittings have had only one test against measurement (Sakano et al., arXiv:1205.3005)."}, "notes": ["The bands, and so the gap, were made self-consistent with spin–orbit coupling, with no atom moved.", "Coordinates of k are in the reciprocal axes of the conventional cell.", "The remaining notes are on the crystal's structure and ground state.", "The gap of a halide in r²SCAN+rVV10 is typically 25 to 35% too narrow, by our tests."], "caution": "The crystal's structure or ground state is in some doubt; see the notes after the results.", "values": {"r²SCAN_gap_without_the_coupling_eV": 2.34, "r²SCAN_gap_with_the_coupling_eV": 2.32, "valence_top_at": "Γ", "conduction_bottom_at": "near k = (−0.27, 0.29, 0.44)", "valence_spin_splitting_meV": 0, "valence_spin_splitting_coefficient_α_eV_Å": "under 0.05", "conduction_spin_splitting_meV": 10}, "structure": {"cell": {"a": 5.223, "b": 6.39, "c": 6.407, "alpha": 105.53, "beta": 108.59, "gamma": 93.67}, "sites": [["In", "1a", 0, 0, 0], ["In", "1a", 0.2356, 0.77, 0.447], ["In", "1a", 0.7243, 0.1811, 0.4178], ["Zr", "1a", 0.4773, 0.4727, 0.8978], ["F", "1a", 0.1809, 0.3808, 0.5752], ["F", "1a", 0.201, 0.3627, 0.0189], ["F", "1a", 0.3697, 0.7727, -0.0757], ["F", "1a", 0.5876, 0.1721, 0.822], ["F", "1a", 0.7428, 0.5587, 0.7539], ["F", "1a", 0.7596, 0.5726, 0.2164], ["F", "1a", 0.9773, 0.972, 0.6392]], "relaxed_in": "r²SCAN+rVV10", "starting_structure": "a calculated one from the Alexandria database"}, "ground_state": {"method": "r²SCAN+rVV10", "program": "dft", "energy_above_hull_meV_per_atom": 60, "magnetic_order": "none"}, "notes_on_the_results": {"notes": ["Without the coupling, neither edge is a threefold level that lies clear of the other bands, so no split-off energy is given.", "Spins at the valence edge: the band's two branches lie within 1 meV of each other. Near Γ they have no splitting that is linear in k, or one with a coefficient under 0.05 eV Å. The fit gives about 0.028, which is too small to be resolved here.", "Spins at the conduction edge: the band's two branches lie 9.5 meV apart. The edge is a valley away from the k-points at which time reversal makes them meet, so it has no linear coefficient. Of such points the band comes nearest to the edge at the zone-boundary point k = (0.5, 0.5, −0.5), 223 meV higher, near which its branches part by 2αk, with α of 0.11 eV Å roughly along [3 −1 1], under 0.05 roughly along [1 1 −3], and next to nothing at right angles to both.", "The remaining notes are on the crystal's structure and ground state.", "The crystal's relaxation moved far from the starting structure."]}, "run_times": {"this_property": ["r²SCAN single point (11 atoms, 60 k-points): 17 s on 4 vCPUs (AMD EPYC).", "r²SCAN single point (11 atoms, 210 k-points): 12 s on 16 vCPUs (AMD EPYC).", "r²SCAN single point with band energies (11 atoms, 60 k-points, bands at 179 k-points): 14 s on 16 vCPUs (AMD EPYC).", "r²SCAN single point with band energies, 2 runs (11 atoms, 60 k-points): 16 s (bands at 15 k-points) and 17 s (bands at 37 k-points) on 4 vCPUs (AMD EPYC).", "r²SCAN+SOC single point with band energies (11 atoms, 60 k-points, with a search for the band edges over many further k-points): 31 s on 16 vCPUs (AMD EPYC).", "Together these used 19 vCPU-minutes."]}}